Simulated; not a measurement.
{"formula": "Mn2SnS4", "space_group": "Cmmm", "property": "surface energy and band edges", "of": {"face": "(2 0 1)", "termination": "Mn2SnS4, with Mn2SnS4 at 2.60 Å beneath it as cut"}, "method": {"name": "r²SCAN on a slab, with HSE06 for the band edges that are marked so", "program": "dft", "known_error": "Magnets with a gap are untested, and on ten faces of other crystals ionisation energies were on average 0.8 eV too low in r²SCAN and 0.4 eV off in HSE06, and up to 1.7 and 1.1 too low."}, "notes": ["The slab was started in the crystal's magnetic order, and no other was tried at the face.", "The moments are sizes, for each element's outermost atoms, however deep those lie. Each is within a sphere whose radius is about 0.4 of its atom's shortest bond, so a change in that bond at the face changes the value by that alone.", "The cut breaks 7.4 Mn–S (2.60 Å) and 3.7 Sn–S (2.56 Å) bonds per nm², for the two new faces together.", "The slab's atoms weren't shaken in DFT, so any distortion that orders the orbitals at the face may have been missed. In our tests with a U on six faces whose ions have a choice of orbitals, shaking lowered two surface energies, by 12 and 23%.", "The slab is bare and stoichiometric. A learned potential (PET-OMat) chose its cut and starting positions, from which r²SCAN relaxed it, with its middle held. A reconstruction may have been missed.", "The values leave out spin–orbit coupling.", "The remaining notes are on the crystal's structure and ground state.", "r²SCAN can choose the wrong magnetic order, or give one to a crystal that really has none."], "caution": "The crystal's structure or ground state is in some doubt; see the notes after the results.", "structure": {"cell": {"a": 7.361, "b": 10.434, "c": 3.666}, "sites": [["Mn", "4e", 0.25, 0.25, 0], ["Sn", "2c", 0.5, 0, 0.5], ["S", "4g", 0.2564, 0, 0], ["S", "4j", 0, 0.2559, 0.5]], "relaxed_in": "r²SCAN", "starting_structure": "a calculated one from the Materials Project", "slab": {"atoms": 42, "thickness_A": 15.6, "surface_cell": {"a": 7.36, "b": 7.36, "gamma": 90.2}}}, "values": {"surface_energy_J_per_m2": 0.37, "ionisation_energy_eV": 5.51, "electron_affinity_eV": 4.89, "ionisation_energy_hse06_eV": 6.11, "electron_affinity_hse06_eV": 4.66, "gap_at_face_eV": 0.62, "tensile_surface_stress_averaged_over_directions_N_per_m": 0.6, "outer_atoms_move_out_from_slab_middle_A": {"S": {"least": -0.02, "greatest": 0.49}, "Sn": -0.19, "Mn": -0.21}, "moment_within_spheres_of_topmost_atoms_μB": {"Mn": 4.22}, "their_moment_within_spheres_in_the_crystal_μB": {"Mn": 4.33}}, "ground_state": {"method": "r²SCAN", "program": "dft", "energy_above_hull_meV_per_atom": 19, "magnetic_order": "antiferromagnetic"}, "notes_on_the_results": {"notes": ["The remaining notes are on the crystal's structure and ground state.", "Without a U, the gap in r²SCAN of a compound with moments on an open d shell can be several times too narrow."]}, "run_times": {"this_property": ["The learned potential PET-OMat, first guess at the structure, which DFT may not use (7 atoms): 8 s on 4 vCPUs (Intel Xeon).", "The learned potential PET-OMat, screening and relaxations of candidate slabs, 3 runs (at most 96 atoms): from 51 s (1 face) to 5.2 min (13 faces) on 16 vCPUs (AMD EPYC), summing to 7.1 min.", "r²SCAN relaxation in a fixed cell, 10 runs (spin-polarised, cell with vacuum): from 35 s (21 atoms, 21 k-points, 5 steps) to 1.7 min (56 atoms, 12 k-points, 6 steps) on 16 vCPUs (AMD EPYC), summing to 11 min.", "r²SCAN single point, 18 runs (spin-polarised): from 10 s (14 atoms, 96 k-points) to 84 s (56 atoms, 16 k-points, cell with vacuum) on 16 vCPUs (AMD EPYC), summing to 12 min.", "r²SCAN single point, 3 runs (spin-polarised): from 18 s (7 atoms, 224 k-points) to 48 s (21 atoms, 15 k-points, cell with vacuum) on 4 vCPUs (AMD EPYC), summing to 93 s.", "r²SCAN single point with band energies, 5 runs (spin-polarised, cell with vacuum): from 68 s (42 atoms, 16 k-points, bands at 20 k-points) to 2.5 min (56 atoms, 16 k-points, bands at 20 k-points) on 16 vCPUs (AMD EPYC), summing to 9.2 min.", "r²SCAN single point with band energies, 2 runs (7 atoms, bands at 1 k-point, spin-polarised): 10 s (54 k-points) and 15 s (128 k-points) on 4 vCPUs (AMD EPYC).", "HSE06 single point with band energies (7 atoms, 54 k-points, bands at 4 k-points, spin-polarised): 22 s on 16 vCPUs (AMD EPYC).", "HSE06 single point, 4 runs (spin-polarised, cell with vacuum): from 9.6 min (21 atoms, 15 k-points) to 68 min (42 atoms, 9 k-points) on 16 vCPUs (AMD EPYC), summing to 2.7 h.", "HSE06 single point, unfinished (42 atoms, 10 k-points, spin-polarised, cell with vacuum): 5.0 h on 16 vCPUs (AMD EPYC).", "Together these used 134 vCPU-hours.", "These runs were for 5 cuts of its faces together."]}}